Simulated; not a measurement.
{"formula": "CsFeInF6", "space_group": "C2", "property": "relaxed structure and formation energy", "method": {"name": "r²SCAN+U (U = 2.5 eV on Fe)", "program": "dft", "known_error": "On oxides and halides with a U in our tests, it missed measured formation enthalpies by 0.03 eV per atom and volumes by 1% on average. Its competing phases and elements may have used any of our builds. Put on one zero, their energies agreed within 0.13 meV per atom in nine of ten, but about one magnetic run in fifty ended in another state."}, "notes": ["A learned potential took the relaxation's first steps, and DFT finished it. No distortion of lower symmetry was looked for, except any that an order of spins or orbitals brings, so the crystal may be unstable against one.", "The hull is built from a list of measured and predicted phases of these elements, in the same method. Most of those were relaxed by a learned potential and then loosely by DFT, which in a few left the potential's cell as it was.", "The energies of the metals with a U, and of O₂, F₂ and Cl₂, each have a shift that is fitted to measured formation enthalpies.", "In our tests on fluorides of Cr and Co, the method favoured the metal's higher valence by about 0.2 eV per metal atom, which bears on the energy above the hull.", "A label such as F1 counts that element's sites, in the structure's order.", "The crystal's structure is within 0.1 Å of space group P312.", "The formation energy is relative to bcc Cs, Fe's fitted energy, tetragonal In and F₂'s fitted energy.", "Our list of phases has no other structure of this formula, so none was compared.", "In our tests on five chlorides and bromides, the gap in r²SCAN with a U was up to 1.5 eV too narrow. We have tested no fluoride, whose gap may be several eV too narrow.", "r²SCAN+U can choose the wrong magnetic order, or give one to a crystal that really has none.", "With a U, an order of the d orbitals can distort a crystal far more than it really does."], "caution": "Some of these results are doubtful; see the notes after them.", "values": {"formation_energy_eV_per_atom": -2.789, "energy_above_hull_meV_per_atom": 28, "band_gap_eV": 2.22, "gap_is_direct": false, "least_direct_gap_eV": 2.4, "density_g_per_cm3": 3.91, "volume_Å3_per_atom": 19.68, "magnetic_order": "ferromagnetic", "kind_of_order_is_decided_in_this_method": false, "net_moment_μB_per_formula_unit": 4.0, "dimensions_of_bonding": 3, "is_polar": false, "nearest_neighbours_Å": {"Fe–F": 2.07, "In–F": 2.08, "Cs–F": 3.01}, "neighbours": {"Cs": "6 F (4 at 3.01 and 2 at 3.02 Å) [CsF₆ octahedron, angles 77 to 103°]", "Fe": "6 F (2 at 2.07, 2 at 2.08 and 2 at 2.12 Å) [FeF₆ octahedron, angles 77 to 100°]", "In": "6 F (2 at 2.08 and 4 at 2.09 Å) [InF₆ octahedron, angles 76 to 99°]", "F1": "1 Fe at 2.07 Å, 1 In at 2.09 Å (Fe–F–In 103°) and 1 Cs at 3.02 Å", "F2": "1 Fe at 2.08 Å, 1 In at 2.09 Å (Fe–F–In 103°) and 1 Cs at 3.01 Å", "F3": "1 In at 2.08 Å, 1 Fe at 2.12 Å (In–F–Fe 102°) and 1 Cs at 3.01 Å"}, "shortest_distances_of_other_pairs_Å": {"Fe–In": 3.25}, "lowest_mixture_of_other_formulas": [{"formula": "CsInF4", "space_group": "Pbcm", "share_of_atoms": 0.667, "formation_energy_eV_per_atom": -2.957, "structure_is_by_analogy": true}, {"formula": "FeF2", "space_group": "P4_2/mnm", "share_of_atoms": 0.333, "formation_energy_eV_per_atom": -2.537, "structure_is_from": "the Materials Project"}], "energy_above_that_mixture_meV_per_atom": 28}, "structure": {"cell": {"a": 5.612, "b": 9.834, "c": 6.42, "beta": 90.04}, "sites": [["Cs", "2a", 0, 0, 0], ["Fe", "2b", 0, 0.3337, 0.5], ["In", "2b", 0, 0.6665, 0.5], ["F", "4c", 0.1105, 0.4989, 0.3238], ["F", "4c", 0.1872, 0.1909, 0.327], ["F", "4c", 0.19, 0.8031, 0.3175]], "relaxed_in": "r²SCAN+U (U = 2.5 eV on Fe)", "before_relaxation": {"source": "a calculated one from the Alexandria database", "space_group": "P312", "cell": {"a": 5.737, "c": 6.424}, "sites": [["Cs", "1a", 0, 0, 0], ["Fe", "1d", "1/3", "2/3", 0.5], ["In", "1f", "2/3", "1/3", 0.5], ["F", "6l", 0.0002, 0.3882, 0.6795]]}}, "notes_on_the_results": {"notes": ["Another state ties with parallel spins, which are shown by convention.", "The lowest orders that were compared lie within 1 meV per magnetic atom of each other, so in this method the crystal would order only below about 10 K, if at all, unless other pairs of spins couple more strongly.", "The crystal's relaxation began in space group P312 with 9 atoms in the primitive cell, and didn't keep that symmetry.", "Through its 6 F, Fe shares edges with 3 In. Through its 6 F, In shares edges with 3 Fe. That count leaves out Cs.", "The magnetic order is undecided, since the lowest states are too close to rank with confidence.", "The gap depends on the order: in r²SCAN+U and on the same k-points, another state, with opposed spins and no net moment, has a gap that is 0.07 eV wider.", "Occupations of the d shells' natural orbitals, out of 1 for each spin, with U = 2.5 eV on Fe: Fe, majority 1.00 × 5 and minority 0.99, 0.08, 0.07, 0.03 × 2.", "The electrons with a U may settle in several states, and this is the lowest that a search found in this cell. The orbitals with a U have less symmetry than the starting structure, and the atoms were free to follow.", "The band gap runs from the top of the valence bands at a point near k = (0.58, 0, 0.23) in the minority spin to the bottom of the conduction bands at Γ in the other. The least direct gap within one spin lies at Γ. Here k is in the reciprocal axes of the conventional cell."]}, "run_times": {"relaxation_and_ground_state": ["The learned potential PET-OMat, first guess at the structure, which DFT may not use (9 atoms): 5 s on 4 vCPUs (AMD EPYC).", "r²SCAN+U single point (9 atoms, 4×4×4 k-mesh, spin-polarised): 19 s on 4 vCPUs (Intel Xeon).", "r²SCAN+U search for the lowest filling of the orbitals, 3 runs (9 atoms, spin-polarised, light settings): from 20 s (18 k-points) to 84 s (3×3×3 k-mesh) on 4 vCPUs (Intel Xeon), summing to 2.8 min.", "r²SCAN+U single point, 13 runs: from 11 s (9 atoms, 48 k-points, light settings) to 40 s (18 atoms, 30 k-points, spin-polarised, light settings) on 4 vCPUs (Intel Xeon), summing to 5.2 min.", "r²SCAN+U single point, 2 runs (18 atoms, spin-polarised, light settings): 10 s (24 k-points) and 17 s (32 k-points) on 16 vCPUs (Intel Xeon).", "r²SCAN+U relaxation (9 atoms, 4×4×4 k-mesh, spin-polarised, 6 steps): 38 s on 4 vCPUs (Intel Xeon).", "r²SCAN+U relaxation, 5 runs (spin-polarised): from 10 s (9 atoms, 48 k-points, 8 steps) to 54 s (9 atoms, 48 k-points, 5 steps) on 16 vCPUs, summing to 2.6 min.", "r²SCAN+U single point with band energies, 2 runs (9 atoms, 240 k-points, spin-polarised): 14 s (bands at 23 k-points) and 34 s (bands at 111 k-points) on 16 vCPUs (Intel Xeon).", "Together these used 98 vCPU-minutes."]}}